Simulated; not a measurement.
{"series": "Ions by the loss of NEtMe from Sc(NEtMe)2X, in the gas", "what_changes": "the ligand X", "about": "These values are gathered from the members' own records, and the series may have further members that aren't given here. A pair of members is compared in the methods that have both. The methods disagree on it if two put it in opposite orders, each by more than any stated margin, and it's otherwise too close to tell if one is within that margin. Signs are counted likewise. A percentage is null where the mean size is within the margin. Agreement between methods doesn't show that they're right.", "quantities": [{"quantity": "the threshold at 0 K of dissociative attachment, with the electron on what is lost, in eV", "methods_and_checks": ["A threshold is the least energy that an electron has to bring for the parts at rest, with no barrier or resonance calculated, and a negative one means that the step gives out energy. Single points in PySCF, in a triple-zeta basis with diffuse functions (quadruple zeta for CCSD(T)), on ωB97X-D3(BJ) structures, with a shared spin–orbit shift and, unless the value is vertical, zero-point energy. A member may never have been made. Each ion has the lowest form that any start reached. Other isomers weren't searched for, and may lie lower. Thresholds of attachment aren't checked against measurements."], "members": [{"member": "e⁻ + ScH(NEtMe)2 → ScH(NEtMe) + NEtMe⁻ (X = H)", "note": "ScH(NEtMe) has 1 further Sc–C contact at a bonding distance (2.63 Å).", "ωB97M-V": 3.19, "PBE0-D3(BJ)": 3.17, "r²SCAN-D4": 3.09, "B2GP-PLYP-D3(BJ)": 3.35}, {"member": "e⁻ + Sc(NH2)(NEtMe)2 → Sc(NH2)(NEtMe) + NEtMe⁻ (X = NH2, amido)", "ωB97M-V": 3.16, "PBE0-D3(BJ)": 3.07, "r²SCAN-D4": 3.01, "B2GP-PLYP-D3(BJ)": 3.22}, {"member": "e⁻ + Sc(NEtMe)2(OH) → Sc(NEtMe)(OH) + NEtMe⁻ (X = OH, hydroxo)", "note": "Sc(NEtMe)(OH) has 1 further Sc–C contact at a bonding distance (2.82 Å).", "ωB97M-V": 3.14, "PBE0-D3(BJ)": 3.05, "r²SCAN-D4": 2.96, "B2GP-PLYP-D3(BJ)": 3.21}], "agreement": {"margin": 0.05, "all methods": {"on_each_member's_sign": {"agree": 3, "disagree": 0}, "on_each_pair's_order": {"agree": 0, "disagree": 0, "too_close_to_tell": 3}}, "PBE0-D3(BJ) against ωB97M-V": {"on_each_member's_sign": {"agree": 3, "disagree": 0}, "on_each_pair's_order": {"agree": 0, "disagree": 0, "too_close_to_tell": 3}, "mean_difference": -0.0667, "mean_absolute_difference_as_percent_of_the_mean_size": 2.1, "mean_absolute_difference_in_changes_between_members_as_percent_of_their_mean_size": null}, "r²SCAN-D4 against ωB97M-V": {"on_each_member's_sign": {"agree": 3, "disagree": 0}, "on_each_pair's_order": {"agree": 0, "disagree": 0, "too_close_to_tell": 3}, "mean_difference": -0.143, "mean_absolute_difference_as_percent_of_the_mean_size": 4.5, "mean_absolute_difference_in_changes_between_members_as_percent_of_their_mean_size": null}, "B2GP-PLYP-D3(BJ) against ωB97M-V": {"on_each_member's_sign": {"agree": 3, "disagree": 0}, "on_each_pair's_order": {"agree": 0, "disagree": 0, "too_close_to_tell": 3}, "mean_difference": 0.0967, "mean_absolute_difference_as_percent_of_the_mean_size": 3.1, "mean_absolute_difference_in_changes_between_members_as_percent_of_their_mean_size": null}}}, {"quantity": "the threshold at 0 K of dissociative ionisation, in eV", "methods_and_checks": ["A threshold is the least energy that an electron has to bring for the parts at rest, with no barrier or resonance calculated, and a negative one means that the step gives out energy. Single points in PySCF, in a triple-zeta basis with diffuse functions (quadruple zeta for CCSD(T)), on ωB97X-D3(BJ) structures, with a shared spin–orbit shift and, unless the value is vertical, zero-point energy. A member may never have been made. Each ion has the lowest form that any start reached. Other isomers weren't searched for, and may lie lower. The check that follows covers only the members that are marked as within it. On 16 measured thresholds of dissociative ionisation (of halomethanes, three hydrides and three carbonyls), ωB97M-V is off by a mean of 0.25 eV (2.1%), which passes the limit of 3% that was set beforehand, as do its trends."], "members": [{"member": "e⁻ + ScH(NEtMe)2 → ScH(NEtMe)⁺ + NEtMe + 2 e⁻ (X = H)", "ωB97M-V": 9.32, "PBE0-D3(BJ)": 9.22, "r²SCAN-D4": 9.12, "B2GP-PLYP-D3(BJ)": 9.43}, {"member": "e⁻ + Sc(NH2)(NEtMe)2 → Sc(NH2)(NEtMe)⁺ (rearranged) + NEtMe + 2 e⁻ (X = NH2, amido)", "note": "Sc(NH2)(NEtMe)⁺ has 1 new Sc–C contact at a bonding distance (2.55 Å). So this value isn't comparable with an intact ion's.", "ωB97M-V": 8.95, "PBE0-D3(BJ)": 8.81, "r²SCAN-D4": 8.69, "B2GP-PLYP-D3(BJ)": 9.03}, {"member": "e⁻ + Sc(NEtMe)2(OH) → Sc(NEtMe)(OH)⁺ + NEtMe + 2 e⁻ (X = OH, hydroxo)", "ωB97M-V": 8.95, "PBE0-D3(BJ)": 8.81, "r²SCAN-D4": 8.69, "B2GP-PLYP-D3(BJ)": 9.02}], "agreement": {"margin": 0.05, "all methods": {"on_each_member's_sign": {"agree": 3, "disagree": 0}, "on_each_pair's_order": {"agree": 2, "disagree": 0, "too_close_to_tell": 1}}, "PBE0-D3(BJ) against ωB97M-V": {"on_each_member's_sign": {"agree": 3, "disagree": 0}, "on_each_pair's_order": {"agree": 2, "disagree": 0, "too_close_to_tell": 1}, "mean_difference": -0.127, "mean_absolute_difference_as_percent_of_the_mean_size": 1.4, "mean_absolute_difference_in_changes_between_members_as_percent_of_their_mean_size": 10.8}, "r²SCAN-D4 against ωB97M-V": {"on_each_member's_sign": {"agree": 3, "disagree": 0}, "on_each_pair's_order": {"agree": 2, "disagree": 0, "too_close_to_tell": 1}, "mean_difference": -0.24, "mean_absolute_difference_as_percent_of_the_mean_size": 2.6, "mean_absolute_difference_in_changes_between_members_as_percent_of_their_mean_size": 16.2}, "B2GP-PLYP-D3(BJ) against ωB97M-V": {"on_each_member's_sign": {"agree": 3, "disagree": 0}, "on_each_pair's_order": {"agree": 2, "disagree": 0, "too_close_to_tell": 1}, "mean_difference": 0.0867, "mean_absolute_difference_as_percent_of_the_mean_size": 1.0, "mean_absolute_difference_in_changes_between_members_as_percent_of_their_mean_size": 10.8}}}, {"quantity": "the threshold at 0 K of dissociative attachment, with the electron on what remains, in eV", "methods_and_checks": ["A threshold is the least energy that an electron has to bring for the parts at rest, with no barrier or resonance calculated, and a negative one means that the step gives out energy. Single points in PySCF, in a triple-zeta basis with diffuse functions (quadruple zeta for CCSD(T)), on ωB97X-D3(BJ) structures, with a shared spin–orbit shift and, unless the value is vertical, zero-point energy. A member may never have been made. Each ion has the lowest form that any start reached. Other isomers weren't searched for, and may lie lower. Thresholds of attachment aren't checked against measurements."], "members": [{"member": "e⁻ + ScH(NEtMe)2 → ScH(NEtMe)⁻ (rearranged) + NEtMe (X = H)", "note": "ScH(NEtMe)⁻ has 1 stretched or broken Sc–C bond (4.08 Å). So this value isn't comparable with an intact ion's.", "ωB97M-V": 3.2, "PBE0-D3(BJ)": 3.09, "r²SCAN-D4": 2.99, "B2GP-PLYP-D3(BJ)": 3.31}, {"member": "e⁻ + Sc(NH2)(NEtMe)2 → Sc(NH2)(NEtMe)⁻ + NEtMe (X = NH2, amido)", "ωB97M-V": 3.13, "PBE0-D3(BJ)": 3.07, "r²SCAN-D4": 3.08, "B2GP-PLYP-D3(BJ)": 3.21}, {"member": "e⁻ + Sc(NEtMe)2(OH) → Sc(NEtMe)(OH)⁻ (rearranged) + NEtMe (X = OH, hydroxo)", "note": "Sc(NEtMe)(OH)⁻ has 1 stretched or broken Sc–C bond (4.10 Å). So this value isn't comparable with an intact ion's.", "ωB97M-V": 3.07, "PBE0-D3(BJ)": 3.0, "r²SCAN-D4": 3.01, "B2GP-PLYP-D3(BJ)": 3.16}], "agreement": {"margin": 0.05, "all methods": {"on_each_member's_sign": {"agree": 3, "disagree": 0}, "on_each_pair's_order": {"agree": 0, "disagree": 1, "too_close_to_tell": 2}}, "PBE0-D3(BJ) against ωB97M-V": {"on_each_member's_sign": {"agree": 3, "disagree": 0}, "on_each_pair's_order": {"agree": 2, "disagree": 0, "too_close_to_tell": 1}, "mean_difference": -0.08, "mean_absolute_difference_as_percent_of_the_mean_size": 2.6, "mean_absolute_difference_in_changes_between_members_as_percent_of_their_mean_size": 38.5}, "r²SCAN-D4 against ωB97M-V": {"on_each_member's_sign": {"agree": 3, "disagree": 0}, "on_each_pair's_order": {"agree": 1, "disagree": 1, "too_close_to_tell": 1}, "mean_difference": -0.107, "mean_absolute_difference_as_percent_of_the_mean_size": 3.4, "mean_absolute_difference_in_changes_between_members_as_percent_of_their_mean_size": 123.1}, "B2GP-PLYP-D3(BJ) against ωB97M-V": {"on_each_member's_sign": {"agree": 3, "disagree": 0}, "on_each_pair's_order": {"agree": 2, "disagree": 0, "too_close_to_tell": 1}, "mean_difference": 0.0933, "mean_absolute_difference_as_percent_of_the_mean_size": 3.0, "mean_absolute_difference_in_changes_between_members_as_percent_of_their_mean_size": 23.1}}}]}